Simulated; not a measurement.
{"formula": "Bi5O7(NO3)", "space_group": "P2_1/c", "property": "electric field gradients and quadrupole couplings", "method": {"name": "r²SCAN", "program": "dft", "known_error": "In our tests on 74 crystals, 83 quadrupole couplings of various elements lay typically 10% from the measured ones, and within 25% four times in five, though small ones can be far off."}, "notes": ["The gradients are for atoms at rest. Vzz is the tensor's principal value of largest size. A coupling is the size of eQVzz/h, for the isotope's tabulated quadrupole moment Q (Stone, IAEA, INDC(NDS)-0833, 2021, and for Bi arXiv:2503.19488). A site's number counts its element's sites in the structure's order. The gradients are calculated with harder PAW data than usual, which can change the gradients at elements other than Bi by about a tenth.", "Spin–orbit coupling is left out, which can move the gradients at and beside Bi. In our tests it moved some heavy elements' by next to nothing, and Bi's in Bi₂Se₃ by over half."], "caution": "Some of these results are doubtful; see the notes after them.", "structure": {"cell": {"a": 8.644, "b": 23.362, "c": 5.559, "beta": 108.34}, "sites": [["Bi", "4e", 0.0013, 0.2014, 0.1984], ["Bi", "4e", 0.3018, 0.5613, 0.4132], ["Bi", "4e", 0.3476, 0.6879, 0.905], ["Bi", "4e", 0.3478, 0.189, 0.8778], ["Bi", "4e", 0.3622, 0.0615, 0.4013], ["N", "4e", 0.0035, 0.0741, 0.6867], ["O", "4e", 0.0692, 0.6105, 0.9789], ["O", "4e", 0.0685, 0.5302, 0.7821], ["O", "4e", 0.145, 0.7453, 0.6602], ["O", "4e", 0.1496, 0.083, 0.8171], ["O", "4e", 0.1596, 0.234, 0.6006], ["O", "4e", 0.2525, 0.641, 0.529], ["O", "4e", 0.3986, 0.1455, 0.5705], ["O", "4e", 0.4579, 0.5291, 0.7729], ["O", "4e", 0.4805, 0.7427, 0.7164], ["O", "4e", 0.4877, 0.5968, 0.2937]], "relaxed_in": "r²SCAN", "starting_structure": "a measured one from the Crystallography Open Database"}, "values": {"sites": {"Bi1": {"Vzz_1e21_V_per_m2": -57.7, "asymmetry": 0.19, "Vzz_axis": "at 27° to its shortest bond (to O)", "isotope": "209Bi", "quadrupole_coupling_size_MHz": 589, "highest_NQR_line_MHz": 97.9}, "Bi2": {"Vzz_1e21_V_per_m2": -58.4, "asymmetry": 0.53, "Vzz_axis": "at 39° to its shortest bond (to O)", "isotope": "209Bi", "quadrupole_coupling_size_MHz": 596, "highest_NQR_line_MHz": 97.1}, "Bi3": {"Vzz_1e21_V_per_m2": -34.4, "asymmetry": 0.26, "Vzz_axis": "at 15° to its shortest bond (to O)", "isotope": "209Bi", "quadrupole_coupling_size_MHz": 351, "highest_NQR_line_MHz": 58.2}, "Bi4": {"Vzz_1e21_V_per_m2": -59.2, "asymmetry": 0.33, "Vzz_axis": "at 41° to its shortest bond (to O)", "isotope": "209Bi", "quadrupole_coupling_size_MHz": 604, "highest_NQR_line_MHz": 99.8}, "Bi5": {"Vzz_1e21_V_per_m2": -50.7, "asymmetry": 0.19, "Vzz_axis": "at 48° to its shortest bond (to O)", "isotope": "209Bi", "quadrupole_coupling_size_MHz": 517, "highest_NQR_line_MHz": 85.9}, "N": {"Vzz_1e21_V_per_m2": 0.36, "asymmetry": 0.04, "isotope": "14N", "quadrupole_coupling_size_MHz": 0.177, "highest_NQR_line_MHz": 0.135}, "O1": {"Vzz_1e21_V_per_m2": 21.5, "asymmetry": 0.78, "isotope": "17O", "quadrupole_coupling_size_MHz": 13.3, "highest_NQR_line_MHz": 3.65}, "O2": {"Vzz_1e21_V_per_m2": -20.8, "asymmetry": 0.98, "isotope": "17O", "quadrupole_coupling_size_MHz": 12.9, "highest_NQR_line_MHz": 3.41}, "O3": {"Vzz_1e21_V_per_m2": -6.26, "asymmetry": 0.96, "isotope": "17O", "quadrupole_coupling_size_MHz": 3.87, "highest_NQR_line_MHz": 1.03}, "O4": {"Vzz_1e21_V_per_m2": 21.3, "asymmetry": 0.83, "isotope": "17O", "quadrupole_coupling_size_MHz": 13.2, "highest_NQR_line_MHz": 3.58}, "O5": {"Vzz_1e21_V_per_m2": -5.24, "asymmetry": 0.78, "isotope": "17O", "quadrupole_coupling_size_MHz": 3.24, "highest_NQR_line_MHz": 0.889}, "O6": {"Vzz_1e21_V_per_m2": 7.84, "asymmetry": 0.6, "isotope": "17O", "quadrupole_coupling_size_MHz": 4.85, "highest_NQR_line_MHz": 1.37}, "O7": {"Vzz_1e21_V_per_m2": -5.77, "asymmetry": 0.95, "isotope": "17O", "quadrupole_coupling_size_MHz": 3.57, "highest_NQR_line_MHz": 0.952}, "O8": {"Vzz_1e21_V_per_m2": 7.74, "asymmetry": 0.69, "isotope": "17O", "quadrupole_coupling_size_MHz": 4.79, "highest_NQR_line_MHz": 1.33}, "O9": {"Vzz_1e21_V_per_m2": -5.72, "asymmetry": 0.6, "isotope": "17O", "quadrupole_coupling_size_MHz": 3.54, "highest_NQR_line_MHz": 1.0}, "O10": {"Vzz_1e21_V_per_m2": 8.56, "asymmetry": 0.5, "isotope": "17O", "quadrupole_coupling_size_MHz": 5.3, "highest_NQR_line_MHz": 1.52}}}, "ground_state": {"method": "r²SCAN", "program": "dft", "energy_above_hull_meV_per_atom": 0, "magnetic_order": "none"}, "notes_on_the_results": {"notes": ["By Löwdin's projections, Bi1's p orbital along the axis of Vzz holds 0.70 electrons, and the two across it 0.52 each on average; Bi2's p orbital along the axis of Vzz holds 0.72 electrons, and the two across it 0.52 each on average; Bi4's p orbital along the axis of Vzz holds 0.69 electrons, and the two across it 0.51 each on average. These counts move charge from anions to cations, so they compare only between sites with like neighbours, and to about 0.03 electron. In our tests an imbalance of under 0.2 electron followed the gradient poorly.", "Where the asymmetry is near 1, Vzz's sign and axis say little.", "The remaining notes are on the crystal's structure and ground state.", "Without spin–orbit coupling, a wide gap in r²SCAN of an oxide of Bi is typically within about 10% of the measured edge of absorption."]}, "run_times": {"this_property": ["r²SCAN single point with electric field gradients (64 atoms, 40 k-points, 800 eV cutoff): 6.8 min on 16 vCPUs (AMD EPYC).", "r²SCAN single point (64 atoms, 40 k-points): 87 s on 16 vCPUs (AMD EPYC).", "Together these used 2.2 vCPU-hours."]}}